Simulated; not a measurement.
{"formula": "LuH2", "space_group": "Fm-3m", "property": "relaxed structure and ground state", "method": {"name": "HSEsol", "program": "dft", "in_general": "The crystal is relaxed with density functional theory in a plane-wave PAW code, using HSEsol, a hybrid of PBEsol with a quarter of exact exchange at short range, with spin. DFT starts from a learned potential's guess (PET-MAD or PET-OMat) where that lies near the starting structure, and from the starting structure too where the guess goes far. A few collinear magnetic orders are tried wherever a moment survives, and the relaxation keeps the starting symmetry unless such an order lowers it. All this is at 0 K, for perfectly ordered crystals, without zero-point energy, spin–orbit coupling, a Hubbard U or long-range dispersion forces. Here r²SCAN relaxes each crystal first and searches its magnetic orders. HSEsol then relaxes it again on a coarser k-mesh, and its energy is corrected to the usual mesh by the change that r²SCAN shows between the two. In HSE06, where we tested it, that leaves an error of about 2 meV per atom in an insulator, and up to 20 in a metal. Where both functionals give a crystal no moments and a gap of over 0.15 eV, and r²SCAN shows that the coarser mesh displaces its structure, that is corrected in the same way.", "caveats": ["HSEsol keeps HSE06's screening length, which HSE06's authors chose partly by its agreement with 13 solids' measured band gaps."]}, "notes": ["HSEsol began from r²SCAN's result, and ran on a coarser k-mesh. Its energy is corrected to the usual mesh by the change that r²SCAN shows between the two, which in a metal leaves it uncertain by 5 to 20 meV per atom."], "values": {"volume_Å3_per_atom": 10.3, "density_g_per_cm3": 9.51, "formation_energy_eV_per_atom": -0.799, "band_gap_eV": 0.0, "magnetic_order": "none"}, "structure": {"cell": {"a": 4.981}, "sites": [["Lu", "4a", 0, 0, 0], ["H", "8c", 0.25, 0.25, 0.25]], "relaxed_in": "HSEsol", "starting_structure": "a measured one from the Crystallography Open Database", "before_relaxation": {"space_group": "Fm-3m", "cell": {"a": 5.033}, "sites": [["Lu", "4a", 0, 0, 0], ["H", "8c", 0.25, 0.25, 0.25]]}}, "measured": ["Measured at an unlisted temperature: a = 5.033 Å (Wyckoff, Crystal Structures, volume 1, 1963; COD 9009021). The relaxed volume is 3.1% smaller."], "notes_on_the_results": {"notes": ["Relaxed LuH₂: space group Fm-3m, 3 atoms in the primitive cell, 10.30 Å³ per atom, 9.51 g/cm³", "Neighbours: Lu has 8 H at 2.16 Å and 12 Lu at 3.52 Å [LuH₈ cube]. H has 4 Lu at 2.16 Å.", "Formation energy: −0.799 eV per atom, from hcp Lu (space group P6_3/mmc, ferromagnetic in the lowest state that our search found in HSEsol, unlike the real metal) and H₂ molecules.", "Magnetism: no moments. No lower state with moments came from a search in r²SCAN.", "r²SCAN had relaxed the crystal to 10.37 Å³ per atom.", "Band gap (HSEsol): none, so it is a metal."]}, "run_times": {"this_calculation": ["r²SCAN single point, 6 runs (3 atoms): from 2 s (7×7×7 k-mesh, spin-polarised) to 4 s (10×10×10 k-mesh, spin-polarised, light settings) on 4 vCPUs, summing to 16 s.", "r²SCAN relaxation, 2 runs (3 atoms, 4 steps): 3 s (11×11×11 k-mesh) and 13 s (19×19×19 k-mesh) on 4 vCPUs (AMD EPYC).", "HSEsol relaxation (3 atoms, 9×9×9 k-mesh, 4 steps): 36 s on 16 vCPUs (AMD EPYC).", "Together these used 12 vCPU-minutes."]}}